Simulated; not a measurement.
{"material": "Pm-3m PdCu₃(111) on Fm-3m Al(111)", "family": "joints between two conductors", "design": {"substrate": "Al", "film": "PdCu3", "fit": 1}, "method": "One abrupt interface between two stoichiometric slabs in vacuum, at 0 K, with the film strained to the substrate. Indices are on the axes of each space group's standard setting. Each crystal was relaxed beforehand in r²SCAN+rVV10 in VASP. The learned potential PET-MAD ranked its faces and endings, and with D3 chose the arrangement, and but for magnetic metals and some other magnets set the film's thinning and inner displacements and each slab's far face, which DFT holds as they are. r²SCAN+rVV10 in our DFT code (PAW, 480 eV, dipole correction) relaxed up to 6 Å on each side of the interface, and the same atoms of each slab alone, for up to three pairs of endings. The values are those of the pair with the highest work of separation less the cost of its two cuts, which is the potential's less what the bare slabs gain in DFT.", "check_against_measurements": {"summary": "The works were compared with published values for 30 pairs. The 6 pairs of solid elements, whose values rest on estimated surface energies, were 0.27 J/m² off (root mean square), but the 24 of a metal on a carbide, nitride or boride, mostly measured as liquid drops and then raised by 28% (the median by which the solid metals' calculated surface energies exceed their liquids' measured surface tensions), were 1.3 J/m² too high on average, and their differences hardly beat predicting none (1.15 against 1.26 J/m²). The work functions of 41 faces, nearly all of elements, were 0.31 eV off, and 0.11 eV too low on average. Works between other compounds, and the distance, are unchecked. About a fifth of the library was added after this comparison: most of its magnets, ordered alloys and semimetals, every crystal of over 24 atoms, and those with Pr, Nd or a noble gas.", "properties": {"work of separation": {"bar": "missed, with an error in a change of 1.18 J/m², against a bar of 0.45 and 1.44 for predicting no change", "least_change_taken_as_resolved": "1.45 J/m²"}, "contact potential": {"bar": "missed, with an error in a change of 0.41 eV, against a bar of 0.30 and 0.82 for predicting no change", "least_change_taken_as_resolved": "0.45 eV"}}}, "warnings": ["Nothing tests how far the two crystals would react in time, or whether this interface could be grown. Other faces, endings or oxygen contents can give very different values."], "substrate": {"formula": "Al", "space_group": "Fm-3m", "lattice_lengths_A": [3.978, 3.978, 3.978], "face": "(111)", "cells_in_the_ending": 1, "outer_planes_before_relaxing": "Al, Al at 2.3 Å", "bare_work_function_eV": 4.13}, "film": {"formula": "PdCu3", "space_group": "Pm-3m", "lattice_lengths_A": [3.665, 3.665, 3.665], "face": "(111)", "cells_in_the_ending": 1, "outer_planes_before_relaxing": "PdCu₃, PdCu₃ at 2.1 Å", "on_the_relaxed_bare_face": "each element's outermost atom lies at a depth of 0.0 Å for Pd and 0.1 Å for Cu", "note": "The lattice lengths are the unstrained crystal's, and the bare levels the strained film's.", "bare_work_function_eV": 4.96}, "fit": "4 cells of PdCu₃(111) on 13 of Al(111), with [1-10] along [3-41], in 89.1 Å² and 174 atoms; the film is strained by −2.2% and −2.2% in the plane and +1.6% along its normal", "values": {"work_of_separation_J_per_m2": 3.23, "shortest_distance_across_A": 2.38, "contact_potential_eV": 0.83}, "standard_errors": {}, "definitions": {"work_of_separation_J_per_m2": "The energy to part the interface into two relaxed slabs, with the film still strained.", "shortest_distance_across_A": "The shortest distance between an atom of the substrate and one of the film.", "contact_potential_eV": "The film's work function less the substrate's, on the bare faces that join."}, "search": ["the learned potential PET-MAD, with D3's dispersion, relaxed 32 placings, and has a work of separation of 3.55 J/m² for this one", "PdCu₃ ends, before relaxing and in one cell of its face, in PdCu₃, PdCu₃ at 2.1 Å"], "other_endings": [], "bonding": "shortest distance across 2.38 Å (Cu–Al, the film's atom first); contacts within 1.17 times their covalent radii and 0.7 Å of both atoms' shortest: Cu–Al 26.9 per nm² at 2.38–2.91 Å, Pd–Al 13.5 per nm² at 2.38–2.76 Å", "structure": {"cell_A": [[-2.813, 9.743, 0.0], [-7.032, -7.308, 0.0], [0.0, 0.0, 38.4]], "symbols": "Al Al Al Al Al Al Al Al Al Al Al Al Al Al Al Al Al Al Al Al Al Al Al Al Al Al Al Al Al Al Al Al Al Al Al Al Al Al Al Al Al Al Al Al Al Al Al Al Al Al Al Al Al Al Al Al Al Al Al Al Al Al Al Al Al Al Al Al Al Al Al Al Al Al Al Al Al Al Pd Cu Cu Cu Pd Cu Cu Cu Pd Cu Cu Cu Pd Cu Cu Cu Pd Cu Cu Cu Pd Cu Cu Cu Pd Cu Cu Cu Pd Cu Cu Cu Pd Cu Cu Cu Pd Cu Cu Cu Pd Cu Cu Cu Pd Cu Cu Cu Pd Cu Cu Cu Pd Cu Cu Cu Pd Cu Cu Cu Pd Cu Cu Cu Pd Cu Cu Cu Pd Cu Cu Cu Pd Cu Cu Cu Pd Cu Cu Cu Pd Cu Cu Cu Pd Cu Cu Cu Pd Cu Cu Cu Pd Cu Cu Cu", "substrate_atoms": 78, "positions_from_the_learned_potential_A": [[-4.22, -4.07, 7.07], [-5.62, -3.25, 9.39], [-5.63, -4.87, 11.69], [-4.22, -4.06, 13.98], [-5.63, -3.23, 16.27], [-5.64, -4.78, 18.58], [-5.63, -1.63, 7.07], [-7.03, -0.82, 9.39], [-7.03, -2.44, 11.69], [-5.63, -1.62, 13.98], [-7.04, -0.78, 16.25], [-7.08, -2.26, 18.48], [-7.03, 0.8, 7.07], [-8.44, 1.62, 9.39], [-8.44, -0.0, 11.69], [-7.03, 0.81, 13.98], [-8.44, 1.62, 16.27], [-8.55, 0.01, 18.53], [-2.81, -1.63, 7.07], [-4.22, -0.82, 9.39], [-4.22, -2.44, 11.69], [-2.81, -1.62, 13.98], [-4.2, -0.82, 16.27], [-4.22, -2.44, 18.55], [-4.22, 0.8, 7.07], [-5.62, 1.62, 9.39], [-5.63, -0.0, 11.69], [-4.22, 0.81, 13.98], [-5.6, 1.6, 16.28], [-5.54, -0.04, 18.58], [-5.63, 3.24, 7.07], [-7.03, 4.06, 9.39], [-7.03, 2.44, 11.69], [-5.63, 3.25, 13.98], [-7.06, 4.03, 16.25], [-6.99, 2.34, 18.53], [-1.41, 0.8, 7.07], [-2.81, 1.62, 9.39], [-2.81, -0.0, 11.69], [-1.41, 0.81, 13.98], [-2.78, 1.63, 16.27], [-2.65, -0.04, 18.48], [-2.81, 3.24, 7.07], [-4.22, 4.06, 9.39], [-4.22, 2.44, 11.69], [-2.81, 3.25, 13.98], [-4.24, 4.03, 16.27], [-4.13, 2.3, 18.57], [-4.22, 5.67, 7.07], [-5.62, 6.49, 9.39], [-5.63, 4.87, 11.69], [-4.22, 5.68, 13.98], [-5.64, 6.49, 16.27], [-5.76, 4.75, 18.48], [-8.44, 3.24, 7.07], [-7.03, -5.69, 9.39], [-2.81, 9.74, 11.69], [-8.44, 3.25, 13.98], [-7.03, -5.65, 16.28], [-6.98, -7.22, 18.53], [-7.03, -4.07, 7.07], [-1.4, 4.06, 9.39], [-1.41, 2.44, 11.69], [-7.03, -4.06, 13.98], [-1.43, 4.09, 16.27], [-1.34, 2.59, 18.57], [-8.44, -1.63, 7.07], [-2.81, 6.49, 9.39], [-2.81, 4.87, 11.69], [-8.44, -1.62, 13.98], [-2.85, 6.49, 16.28], [-2.98, 4.87, 18.57], [-2.81, 8.11, 7.07], [-1.4, -0.82, 9.39], [-4.22, 7.31, 11.69], [-2.81, 8.12, 13.98], [-1.37, -0.82, 16.25], [-4.3, 7.26, 18.59], [-2.12, 6.07, 31.33], [-2.48, -0.61, 31.28], [-4.58, 6.66, 31.28], [-2.8, 8.52, 31.28], [-4.23, 8.1, 29.17], [-8.1, -2.24, 29.18], [-8.8, 0.18, 29.18], [-3.52, 5.67, 29.18], [-4.93, 5.26, 27.06], [-3.17, 7.09, 27.05], [-2.47, 4.65, 27.05], [-2.82, -2.05, 27.05], [-2.11, 6.08, 24.93], [-2.47, -0.64, 24.93], [-4.58, 6.68, 24.93], [-2.82, 8.5, 24.92], [-4.22, 8.07, 22.78], [-8.03, -2.27, 22.83], [-8.76, 0.19, 22.78], [-3.5, 5.66, 22.83], [-4.78, 5.38, 20.56], [-3.02, 7.07, 20.68], [-1.17, -0.26, 20.63], [-2.87, -1.97, 20.62], [-0.71, 1.2, 31.33], [-3.89, 4.26, 31.28], [-3.18, 1.79, 31.28], [-1.4, 3.64, 31.28], [-2.82, 3.23, 29.17], [-9.51, 2.63, 29.18], [-7.39, -4.69, 29.18], [-2.11, 0.8, 29.18], [-3.52, 0.39, 27.06], [-1.77, 2.22, 27.05], [-1.06, -0.22, 27.05], [-4.23, 2.83, 27.05], [-0.72, 1.19, 24.93], [-3.89, 4.26, 24.97], [-3.18, 1.79, 24.97], [-1.4, 3.64, 24.97], [-2.82, 3.23, 22.93], [-9.51, 2.59, 22.77], [-7.4, -4.7, 22.83], [-2.17, 0.75, 22.83], [-3.7, 0.47, 20.56], [-1.86, 2.12, 20.84], [-2.35, 4.61, 20.84], [-4.26, 2.95, 20.85], [-5.63, 2.42, 31.33], [-6.0, -4.26, 31.28], [-8.1, 3.01, 31.28], [-6.32, 4.86, 31.28], [-7.74, 4.45, 29.17], [-4.58, 1.41, 29.18], [-5.28, 3.83, 29.18], [-7.03, 2.02, 29.18], [-8.44, 1.61, 27.06], [-6.69, 3.44, 27.05], [-5.98, 1.0, 27.05], [-6.34, -5.7, 27.05], [-5.64, 2.43, 24.93], [-5.99, -4.28, 24.93], [-8.1, 3.03, 24.92], [-6.35, 4.86, 24.93], [-7.76, 4.46, 22.78], [-4.59, 1.42, 22.84], [-5.29, 3.91, 22.84], [-7.06, 2.04, 22.78], [-8.45, 1.61, 20.48], [-6.66, 3.54, 20.64], [-4.5, -3.86, 20.62], [-6.42, -5.81, 20.69], [-4.23, -2.45, 31.33], [-7.41, 0.61, 31.28], [-6.69, -1.86, 31.28], [-4.91, -0.01, 31.28], [-6.34, -0.42, 29.17], [-5.99, 6.28, 29.18], [-3.88, -1.04, 29.18], [-5.63, -2.86, 29.18], [-7.04, -3.26, 27.06], [-5.28, -1.44, 27.05], [-4.58, -3.87, 27.05], [-7.74, -0.83, 27.05], [-4.23, -2.45, 24.91], [-7.39, 0.6, 24.92], [-6.68, -1.84, 24.93], [-4.93, -0.02, 24.93], [-6.31, -0.41, 22.78], [-5.98, 6.28, 22.77], [-3.88, -1.03, 22.76], [-5.63, -2.86, 22.76], [-7.02, -3.45, 20.55], [-5.33, -1.51, 20.61], [-6.05, 1.13, 20.69], [-7.67, -0.9, 20.64]], "relaxed_positions_A": [[-4.22, -4.07, 7.07], [-5.62, -3.25, 9.39], [-5.63, -4.87, 11.69], [-4.22, -4.06, 13.98], [-5.64, -3.23, 16.27], [-5.65, -4.77, 18.58], [-5.63, -1.63, 7.07], [-7.03, -0.82, 9.39], [-7.03, -2.44, 11.69], [-5.63, -1.62, 13.98], [-7.05, -0.78, 16.25], [-7.08, -2.26, 18.49], [-7.03, 0.8, 7.07], [-8.44, 1.62, 9.39], [-8.44, 0.0, 11.69], [-7.03, 0.81, 13.98], [-8.44, 1.63, 16.25], [-8.55, 0.01, 18.53], [-2.81, -1.63, 7.07], [-4.22, -0.82, 9.39], [-4.22, -2.44, 11.69], [-2.81, -1.62, 13.98], [-4.21, -0.81, 16.26], [-4.23, -2.43, 18.55], [-4.22, 0.8, 7.07], [-5.62, 1.62, 9.39], [-5.63, 0.0, 11.69], [-4.22, 0.81, 13.98], [-5.6, 1.6, 16.29], [-5.54, -0.04, 18.58], [-5.63, 3.24, 7.07], [-7.03, 4.06, 9.39], [-7.03, 2.44, 11.69], [-5.63, 3.25, 13.98], [-7.06, 4.03, 16.25], [-7.0, 2.34, 18.53], [-1.41, 0.8, 7.07], [-2.81, 1.62, 9.39], [-2.81, 0.0, 11.69], [-1.41, 0.81, 13.98], [-2.79, 1.63, 16.27], [-2.65, -0.04, 18.48], [-2.81, 3.24, 7.07], [-4.22, 4.06, 9.39], [-4.22, 2.44, 11.69], [-2.81, 3.25, 13.98], [-4.24, 4.03, 16.27], [-4.15, 2.3, 18.59], [-4.22, 5.67, 7.07], [-5.62, 6.49, 9.39], [-5.63, 4.87, 11.69], [-4.22, 5.68, 13.98], [-5.64, 6.49, 16.27], [-5.78, 4.75, 18.49], [-8.44, 3.24, 7.07], [-7.03, -5.69, 9.39], [-2.81, 9.74, 11.69], [-8.44, 3.25, 13.98], [-7.03, -5.65, 16.28], [-6.98, -7.22, 18.52], [-7.03, -4.07, 7.07], [-1.4, 4.06, 9.39], [-1.41, 2.44, 11.69], [-7.03, -4.06, 13.98], [-1.43, 4.09, 16.27], [-1.34, 2.59, 18.58], [-8.44, -1.63, 7.07], [-2.81, 6.49, 9.39], [-2.81, 4.87, 11.69], [-8.44, -1.62, 13.98], [-2.86, 6.49, 16.28], [-2.99, 4.88, 18.59], [-2.81, 8.11, 7.07], [-1.4, -0.82, 9.39], [-4.22, 7.31, 11.69], [-2.81, 8.12, 13.98], [-1.38, -0.81, 16.25], [-4.31, 7.26, 18.59], [-2.12, 6.06, 31.38], [-2.48, -0.62, 31.33], [-4.58, 6.65, 31.33], [-2.8, 8.5, 31.33], [-4.23, 8.09, 29.22], [-8.1, -2.25, 29.23], [-8.8, 0.17, 29.23], [-3.52, 5.66, 29.23], [-4.93, 5.25, 27.11], [-3.17, 7.08, 27.1], [-2.47, 4.64, 27.1], [-2.82, -2.06, 27.1], [-2.11, 6.07, 24.96], [-2.47, -0.65, 24.96], [-4.58, 6.68, 24.96], [-2.82, 8.5, 24.95], [-4.23, 8.08, 22.8], [-8.03, -2.27, 22.85], [-8.77, 0.2, 22.8], [-3.51, 5.67, 22.85], [-4.78, 5.38, 20.56], [-3.03, 7.07, 20.7], [-1.16, -0.25, 20.65], [-2.87, -1.97, 20.64], [-0.71, 1.19, 31.38], [-3.89, 4.25, 31.33], [-3.18, 1.78, 31.33], [-1.4, 3.63, 31.33], [-2.82, 3.22, 29.22], [-9.51, 2.62, 29.23], [-7.39, -4.7, 29.23], [-2.11, 0.79, 29.23], [-3.52, 0.38, 27.11], [-1.77, 2.21, 27.1], [-1.06, -0.23, 27.1], [-4.23, 2.81, 27.1], [-0.72, 1.19, 24.96], [-3.89, 4.26, 25.01], [-3.18, 1.79, 25.01], [-1.39, 3.64, 25.01], [-2.82, 3.23, 22.96], [-9.51, 2.6, 22.8], [-7.4, -4.69, 22.85], [-2.17, 0.75, 22.85], [-3.7, 0.46, 20.56], [-1.86, 2.13, 20.86], [-2.35, 4.61, 20.86], [-4.26, 2.95, 20.88], [-5.63, 2.41, 31.38], [-6.0, -4.28, 31.33], [-8.1, 3.0, 31.33], [-6.32, 4.85, 31.33], [-7.74, 4.44, 29.22], [-4.58, 1.4, 29.23], [-5.28, 3.82, 29.23], [-7.03, 2.01, 29.23], [-8.45, 1.6, 27.11], [-6.69, 3.42, 27.1], [-5.99, 0.99, 27.1], [-6.34, -5.71, 27.1], [-5.64, 2.42, 24.96], [-5.99, -4.28, 24.96], [-8.1, 3.03, 24.95], [-6.35, 4.86, 24.96], [-7.76, 4.46, 22.8], [-4.58, 1.42, 22.86], [-5.29, 3.91, 22.86], [-7.06, 2.04, 22.8], [-8.45, 1.61, 20.48], [-6.66, 3.54, 20.66], [-4.49, -3.87, 20.63], [-6.42, -5.81, 20.7], [-4.23, -2.46, 31.38], [-7.41, 0.6, 31.33], [-6.69, -1.87, 31.33], [-4.91, -0.02, 31.33], [-6.34, -0.43, 29.22], [-5.99, 6.27, 29.23], [-3.88, -1.05, 29.23], [-5.63, -2.87, 29.23], [-7.04, -3.28, 27.11], [-5.28, -1.45, 27.1], [-4.58, -3.89, 27.1], [-7.74, -0.84, 27.1], [-4.23, -2.46, 24.94], [-7.39, 0.6, 24.95], [-6.68, -1.84, 24.96], [-4.93, -0.02, 24.96], [-6.32, -0.4, 22.8], [-5.98, 6.28, 22.78], [-3.88, -1.03, 22.78], [-5.63, -2.86, 22.78], [-7.02, -3.45, 20.55], [-5.33, -1.51, 20.63], [-6.05, 1.13, 20.7], [-7.67, -0.9, 20.66]], "largest_force_eV_per_A": 0.025}, "run_times": ["structure search with the learned potential PET-MAD and D3 (174 atoms): 193 s on 16 vCPUs (AMD EPYC).", "r²SCAN+rVV10 relaxation of a slab in our DFT code, 3 runs (78 to 174 atoms): 25 to 226 s each on 16 vCPUs (AMD EPYC, Intel Xeon).", "r²SCAN+rVV10 single point of a slab in our DFT code, 3 runs (78 to 174 atoms): 19 to 689 s each on 16 vCPUs (AMD EPYC, Intel Xeon)."]}